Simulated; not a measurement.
{"property": "core-level binding energies and their shifts (XPS)", "surface": "bare Mo(110)", "species": "Ru(EtCp)(dmpd) ((2,4-dimethylpentadienyl)(ethylcyclopentadienyl)ruthenium), adsorbed whole. Its Ru is bonded to 3 Mo of the surface; 2 of its C are each bonded to 3 Mo of the surface; 2 of its C are each bonded to 1 Mo of the surface; 3 of its H are each bonded to 1 Mo of the surface. Within the adsorbate 3 Ru–C bonds opened.", "structure_from": "r²SCAN+rVV10 in our DFT code relaxed it, after a search with a learned potential. It's a structure in which the adsorbate stays whole, but not the lowest.", "series": ["Core levels after adsorption of compounds of Ru on bare Mo(110), changing the ligands", "Core levels after adsorption of Ru(EtCp)(dmpd) on the close-packed faces of bare metals, changing the metal", "Core levels after adsorption of Ru(EtCp)(dmpd) on the metals, nitrides and oxides that meet in selective deposition, changing the surface"], "slab": "The slab was cut from the bulk crystal, with 4 atomic layers. The lowest 2 are held at the bulk's places. Here its cell has 64 Mo, Ru, 14 C and 20 H in all, on 1.12 nm², which makes 0.89 of the added species per nm².", "definition": "A binding energy is the energy that takes one electron out of that atom's core shell, with the other electrons relaxed and the nuclei held, as in the main line of an X-ray photoelectron spectrum (XPS). It counts from the Fermi level. For a shift from a gas, the clean face's work function is added. A shift is this line less the other, so that a positive one is a higher binding energy. Its initial-state part is the change in the depth of the shell's Kohn–Sham level without a hole, and its final-state part is the rest, which is negative where the hole is better screened. Satellites, multiplets and vibrations are left out.", "method": "Plane-wave PAW DFT in VASP 6.6.1, in r²SCAN, RPBE and PBEsol, all on that one structure, with a cutoff of 450 eV, real-space projectors, Gaussian smearing of 0.15 eV, a Γ-centred 3×3 mesh, and the Coulomb kernel cut off across the vacuum. The PAW files are Mo_sv, Ru, C and H. Each energy is the difference of two self-consistent total energies, with and without the hole (ΔSCF). The hole is spherical and has no spin, and the rest of the core is frozen. The runs have no spin. The electron goes to the Fermi level. Our own classical correction, for a charge and its mirror image with the calculated dipole, takes out the repulsion of the hole's periodic images. Charges are Bader's, from critic2, and count the hole's own. They're only a rough guide to a shift, since a hole makes its atom's basin swell, and the border between two atoms of one element moves easily. So a species' gain of Bader electrons overstates what the hole draws from the slab, most of all where its atom is bonded to the surface. A bond here is a distance within about 0.4 Å of the sum of two covalent radii.", "scale": "The calculation gives only differences, so each functional is made to match one measured line of each element, which no shift depends on: Ru 3d5/2 at 280 eV from the Fermi level in ruthenium (as given by the X-Ray Data Booklet); C 1s at 290.84 eV in CH4 gas (as given by Wang and Chong, 2025); Mo 3d5/2 at 227.9 eV from the Fermi level in molybdenum (as given by the X-Ray Data Booklet).", "known_errors": "Our lab check was on faces of metals, clean and with atoms or small molecules. r²SCAN missed 19 measured shifts of the substrate's own top atoms by 0.07 eV on average, or 20% of their mean size (RPBE by 0.06 eV and PBEsol by 0.06 eV), and by 0.1 at most, and had the right sign in 15 of the 15 of 0.2 eV or more. It missed 34 binding energies by 0.20 eV on average, or 0.05% (RPBE by 0.26 eV and PBEsol by 0.27 eV), and by 0.7 at most. In a change of those from one species or surface to another it missed by 0.29 eV, or 23% of the changes' mean size. That met our own marks. It had no case like this one, with such a species on this sort of substrate, so these values' errors may be larger. A transition metal's own line in a compound is less sure: r²SCAN missed 6 measured shifts of Ti, Cr, Fe and Co between gases by 0.45 eV on average, or 18% (HSE06 by 0.30 eV). The scale of Ru is set in a metallic crystal, and carries over to other materials less well. On such scales r²SCAN's binding energies of gases were off from measurements by -0.1 to +0.1 eV for Sn, -1.2 to -0.3 eV for Ti, -1.1 to -0.3 eV for Cr, +0.3 to +0.4 eV for Fe and +0.2 to +0.9 eV for Co (at most 0.3%), and no other element was tested. A distance between such a line and another element's has that error too, and shifts between like compounds should be surer. On the molecules by which we chose the PAW files, r²SCAN's shifts differed on average from those of all-electron PySCF, whose whole core relaxes, by 0.34 eV for Ru (5%; 3 molecules; 0.07 eV in the final-state part alone), 0.05 eV for C (1%; 10 molecules; 0.03 eV in the final-state part alone) and 0.17 eV for Mo (3%; 4 molecules; 0.04 eV in the final-state part alone). In tests on Al, Cu or Ru, a line moved by 0.02 eV on average and 0.07 at most with the holes twice as far apart, at the same coverage (6 holes, in PBEsol); by 0.01 eV on average and 0.02 at most with a finer k-mesh (6 holes, in PBEsol); by 0.04 eV on average and 0.14 at most with a cutoff of 600 eV and exact projectors (6 holes, in r²SCAN). At the top of a tall species the holes' distance moved one by 0.11 eV. No thicker slab of a metal was tested. No shift of a surface species from a free molecule was checked against measurements, and such a one also has the error of the face's vacuum level. The lines are for this coverage, and include the field of the species in the other cells. In three PBEsol tests outside metals, a quarter of the coverage moved a line by 0.14 to 0.37 eV, or 14 to 27% of the species' change to the vacuum level. A line also depends on its structure: bonds 0.02 Å shorter moved one molecule's Hf 4f by 0.22 eV.", "doubts_on_the_structure": ["It counts as whole, but has 3 Ru–C bonds stretched by over 18%, and so has gone part of the way to a reaction."], "not_calculated": "The lines of 2 further sorts of atom in or beside the species.", "substrate": {"about": "Its own lines are of a hole in a supercell of 64 atoms of the bulk crystal, at the slab's calculated lattice. The scales' crystals have lattices of their own, so even a pure metal's line can differ a little from the one that sets its scale.", "binding_energy_eV": {"Mo 3d5/2": {"r²SCAN": 227.9, "RPBE": 227.9, "PBEsol": 227.9}}, "clean_face's_work_function_eV": {"r²SCAN": 4.63, "RPBE": 4.45, "PBEsol": 4.74}, "work_function_with_the_species_in_r²SCAN_eV": 3.25}, "lines": [{"line": "Ru 3d5/2", "atom": "Ru1", "which_is": "Ru in Ru(EtCp)(dmpd), bonded to 7 C, and to 3 Mo of the surface", "atoms_like_it_with_itself": 1, "bond_lengths_ang": {"C": "2.24 to 2.42", "surface Mo": [2.51, 2.73, 2.9]}, "height_over_the_clean_face's_outermost_heavy_atom_ang": 2.1, "binding_energy_eV": {"r²SCAN": 279.9, "RPBE": 279.89, "PBEsol": 279.88}, "shifts": [{"from": "free Ru(EtCp)(dmpd)'s Ru bonded to 10 C", "eV": {"r²SCAN": -1.08, "RPBE": -1.17, "PBEsol": -0.91}, "initial-state_part_in_r²SCAN_eV": 1.7, "final-state_part_in_r²SCAN_eV": -2.78}], "in_r²SCAN": {"bader_charge_without_and_with_the_hole_e": [0.03, -0.2], "species'_gain_of_bader_electrons_with_the_hole": 1.02, "correction_for_the_hole's_images_already_included_eV": 0.0}}, {"line": "C 1s", "atom": "C2", "which_is": "C in Ru(EtCp)(dmpd), bonded to 2 H and C, and to 3 Mo of the surface", "atoms_like_it_with_itself": 2, "bond_lengths_ang": {"H": [1.11, 1.12], "C": [1.5], "surface Mo": [2.25, 2.51, 2.53]}, "height_over_the_clean_face's_outermost_heavy_atom_ang": 1.8, "binding_energy_eV": {"r²SCAN": 284.34, "RPBE": 284.38, "PBEsol": 284.48}, "shifts": [{"from": "free Ru(EtCp)(dmpd)'s C bonded to 2 H, C and Ru", "eV": {"r²SCAN": -0.06, "RPBE": -0.18, "PBEsol": 0.04}, "initial-state_part_in_r²SCAN_eV": 2.29, "final-state_part_in_r²SCAN_eV": -2.35}], "in_r²SCAN": {"bader_charge_without_and_with_the_hole_e": [-0.49, -1.24], "species'_gain_of_bader_electrons_with_the_hole": 0.78, "range_of_the_like_atoms'_initial-state_shifts_from_this_one_eV": [0.0, 0.12], "correction_for_the_hole's_images_already_included_eV": 0.0}}, {"line": "C 1s", "atom": "C3", "which_is": "C in Ru(EtCp)(dmpd), bonded to 3 C, and to Mo of the surface", "atoms_like_it_with_itself": 1, "bond_lengths_ang": {"C": [1.5, 1.5, 1.52], "surface Mo": [2.23]}, "height_over_the_clean_face's_outermost_heavy_atom_ang": 2.2, "binding_energy_eV": {"r²SCAN": 284.08, "RPBE": 284.12, "PBEsol": 284.27}, "shifts": [{"from": "free Ru(EtCp)(dmpd)'s C bonded to 3 C and Ru (the one at 290.21 eV in r²SCAN, 1.43, 1.43, 1.51 and 2.15 Å from its heavy neighbours)", "eV": {"r²SCAN": -1.5, "RPBE": -1.55, "PBEsol": -1.34}, "initial-state_part_in_r²SCAN_eV": 1.06, "final-state_part_in_r²SCAN_eV": -2.56}], "in_r²SCAN": {"bader_charge_without_and_with_the_hole_e": [-0.15, -1.08], "species'_gain_of_bader_electrons_with_the_hole": 0.87, "correction_for_the_hole's_images_already_included_eV": 0.0}}, {"line": "C 1s", "atom": "C4", "which_is": "C in Ru(EtCp)(dmpd), bonded to H, 2 C and Ru, and to Mo of the surface", "atoms_like_it_with_itself": 1, "bond_lengths_ang": {"H": [1.12], "C": [1.44, 1.45], "Ru": [2.24], "surface Mo": [2.45]}, "height_over_the_clean_face's_outermost_heavy_atom_ang": 2.5, "binding_energy_eV": {"r²SCAN": 284.8, "RPBE": 284.79, "PBEsol": 284.89}, "shifts": [{"from": "free Ru(EtCp)(dmpd)'s C bonded to H, 2 C and Ru (the one at 289.82 eV in r²SCAN, 1.42, 1.43 and 2.20 Å from its heavy neighbours)", "eV": {"r²SCAN": -0.39, "RPBE": -0.52, "PBEsol": -0.33}, "initial-state_part_in_r²SCAN_eV": 1.9, "final-state_part_in_r²SCAN_eV": -2.29}], "in_r²SCAN": {"bader_charge_without_and_with_the_hole_e": [-0.3, -1.25], "species'_gain_of_bader_electrons_with_the_hole": 0.75, "correction_for_the_hole's_images_already_included_eV": -0.01}}, {"line": "C 1s", "atom": "C5", "which_is": "C in Ru(EtCp)(dmpd), bonded to 3 C and Ru", "atoms_like_it_with_itself": 2, "bond_lengths_ang": {"C": [1.42, 1.44, 1.5], "Ru": [2.33]}, "height_over_the_clean_face's_outermost_heavy_atom_ang": 3.4, "binding_energy_eV": {"r²SCAN": 284.88, "RPBE": 284.83, "PBEsol": 284.96}, "shifts": [{"from": "free Ru(EtCp)(dmpd)'s C bonded to 3 C and Ru (the mean of 2 such atoms, at 290.17 eV in r²SCAN, which lie from 290.13 to 290.20)", "eV": {"r²SCAN": -0.66, "RPBE": -0.81, "PBEsol": -0.62}, "initial-state_part_in_r²SCAN_eV": 1.52, "final-state_part_in_r²SCAN_eV": -2.18}], "in_r²SCAN": {"bader_charge_without_and_with_the_hole_e": [-0.03, -1.2], "species'_gain_of_bader_electrons_with_the_hole": 0.79, "range_of_the_like_atoms'_initial-state_shifts_from_this_one_eV": [0.0, 0.12], "correction_for_the_hole's_images_already_included_eV": -0.02}}, {"line": "C 1s", "atom": "C6", "which_is": "C in Ru(EtCp)(dmpd), bonded to H, 2 C and Ru", "atoms_like_it_with_itself": 4, "bond_lengths_ang": {"H": [1.08], "C": [1.4, 1.42], "Ru": [2.42]}, "height_over_the_clean_face's_outermost_heavy_atom_ang": 4.1, "doubt": "The hole draws much of an electron from the slab, although it lies over 4 Å above the surface. That state may be weak in a spectrum, whose main line would then lie higher.", "binding_energy_eV": {"r²SCAN": 284.7, "RPBE": 284.65, "PBEsol": 284.74}, "shifts": [{"from": "free Ru(EtCp)(dmpd)'s C bonded to H, 2 C and Ru (the one at 289.94 eV in r²SCAN, 1.43, 1.43 and 2.20 Å from its heavy neighbours)", "eV": {"r²SCAN": -0.61, "RPBE": -0.78, "PBEsol": -0.59}, "initial-state_part_in_r²SCAN_eV": 1.46, "final-state_part_in_r²SCAN_eV": -2.07}], "in_r²SCAN": {"bader_charge_without_and_with_the_hole_e": [-0.08, -1.25], "species'_gain_of_bader_electrons_with_the_hole": 0.8, "range_of_the_like_atoms'_initial-state_shifts_from_this_one_eV": [-0.16, 0.17], "correction_for_the_hole's_images_already_included_eV": -0.03}}, {"line": "C 1s", "atom": "C7", "which_is": "C in Ru(EtCp)(dmpd), bonded to 3 H and C", "atoms_like_it_with_itself": 3, "bond_lengths_ang": {"H": [1.09, 1.09, 1.09], "C": [1.52]}, "height_over_the_clean_face's_outermost_heavy_atom_ang": 4.7, "doubt": "With a hole in every cell the work function is under 2 eV, so the species probably draws too many electrons. In one such test, putting the holes twice as far apart cut those by 30%, and the line by 0.11 eV. The hole draws much of an electron from the slab, although it lies over 4 Å above the surface. That state may be weak in a spectrum, whose main line would then lie higher.", "binding_energy_eV": {"r²SCAN": 285.65, "RPBE": 285.65, "PBEsol": 285.57}, "shifts": [{"from": "free Ru(EtCp)(dmpd)'s C bonded to 3 H and C (the mean of 3 such atoms, at 290.25 eV in r²SCAN)", "eV": {"r²SCAN": 0.03, "RPBE": -0.1, "PBEsol": 0.04}, "initial-state_part_in_r²SCAN_eV": 1.39, "final-state_part_in_r²SCAN_eV": -1.36}], "in_r²SCAN": {"bader_charge_without_and_with_the_hole_e": [0.03, -1.09], "species'_gain_of_bader_electrons_with_the_hole": 0.66, "range_of_the_like_atoms'_initial-state_shifts_from_this_one_eV": [-0.16, 0.03], "correction_for_the_hole's_images_already_included_eV": -0.13}}, {"line": "C 1s", "atom": "C8", "which_is": "C in Ru(EtCp)(dmpd), bonded to 2 H and 2 C", "atoms_like_it_with_itself": 1, "bond_lengths_ang": {"H": [1.1, 1.1], "C": [1.5, 1.52]}, "height_over_the_clean_face's_outermost_heavy_atom_ang": 3.4, "binding_energy_eV": {"r²SCAN": 285.2, "RPBE": 285.16, "PBEsol": 285.13}, "shifts": [{"from": "free Ru(EtCp)(dmpd)'s C bonded to 2 H and 2 C", "eV": {"r²SCAN": -0.67, "RPBE": -0.83, "PBEsol": -0.68}, "initial-state_part_in_r²SCAN_eV": 1.42, "final-state_part_in_r²SCAN_eV": -2.09}], "in_r²SCAN": {"bader_charge_without_and_with_the_hole_e": [0.1, -1.08], "species'_gain_of_bader_electrons_with_the_hole": 0.63, "correction_for_the_hole's_images_already_included_eV": -0.04}}, {"line": "Mo 3d5/2", "atom": "Mo9", "which_is": "surface Mo bonded to H and 10 Mo, and to 2 C of the species", "atoms_like_it_with_itself": 1, "bond_lengths_ang": {"H": [2.1], "Mo": "2.72 to 3.15", "species C": [2.42, 2.53]}, "height_over_the_clean_face's_outermost_heavy_atom_ang": 0.1, "binding_energy_eV": {"r²SCAN": 227.91, "RPBE": 227.9, "PBEsol": 227.91}, "shifts": [{"from": "the substrate's own line", "eV": {"r²SCAN": 0.02, "RPBE": 0.0, "PBEsol": 0.01}, "initial-state_part_in_r²SCAN_eV": 0.19, "final-state_part_in_r²SCAN_eV": -0.17}], "in_r²SCAN": {"bader_charge_without_and_with_the_hole_e": [0.26, -0.17], "correction_for_the_hole's_images_already_included_eV": 0.0}}, {"line": "Mo 3d5/2", "atom": "Mo10", "which_is": "surface Mo bonded to 10 Mo, and to 2 C of the species", "atoms_like_it_with_itself": 1, "bond_lengths_ang": {"Mo": "2.63 to 3.17", "species C": [2.23, 2.25]}, "height_over_the_clean_face's_outermost_heavy_atom_ang": 0.0, "binding_energy_eV": {"r²SCAN": 227.6, "RPBE": 227.61, "PBEsol": 227.61}, "shifts": [{"from": "the substrate's own line", "eV": {"r²SCAN": -0.29, "RPBE": -0.28, "PBEsol": -0.29}, "initial-state_part_in_r²SCAN_eV": -0.29, "final-state_part_in_r²SCAN_eV": 0.0}], "in_r²SCAN": {"bader_charge_without_and_with_the_hole_e": [0.31, -0.17], "correction_for_the_hole's_images_already_included_eV": 0.0}}, {"line": "Mo 3d5/2", "atom": "Mo11", "which_is": "surface Mo bonded to 10 Mo, and to C and Ru of the species", "atoms_like_it_with_itself": 1, "bond_lengths_ang": {"Mo": "2.65 to 3.16", "species C": [2.21], "species Ru": [2.9]}, "height_over_the_clean_face's_outermost_heavy_atom_ang": 0.0, "binding_energy_eV": {"r²SCAN": 227.79, "RPBE": 227.79, "PBEsol": 227.79}, "shifts": [{"from": "the substrate's own line", "eV": {"r²SCAN": -0.1, "RPBE": -0.11, "PBEsol": -0.11}, "initial-state_part_in_r²SCAN_eV": -0.04, "final-state_part_in_r²SCAN_eV": -0.06}], "in_r²SCAN": {"bader_charge_without_and_with_the_hole_e": [0.37, -0.1], "correction_for_the_hole's_images_already_included_eV": 0.0}}, {"line": "Mo 3d5/2", "atom": "Mo12", "which_is": "surface Mo bonded to H and 10 Mo, and to C of the species", "atoms_like_it_with_itself": 2, "bond_lengths_ang": {"H": [2.12], "Mo": "2.65 to 3.17", "species C": [2.45]}, "height_over_the_clean_face's_outermost_heavy_atom_ang": 0.0, "binding_energy_eV": {"r²SCAN": 227.78, "RPBE": 227.76, "PBEsol": 227.77}, "shifts": [{"from": "the substrate's own line", "eV": {"r²SCAN": -0.12, "RPBE": -0.13, "PBEsol": -0.13}, "initial-state_part_in_r²SCAN_eV": 0.0, "final-state_part_in_r²SCAN_eV": -0.12}], "in_r²SCAN": {"bader_charge_without_and_with_the_hole_e": [0.09, -0.34], "correction_for_the_hole's_images_already_included_eV": 0.0}}], "agreement_of_the_functionals": {"shifts_whose_sign_they_agree_on": 9, "shifts_whose_sign_they_disagree_on": 0, "other_shifts_within_0.1_eV_of_zero_in_one_or_more": 3, "their_mean_span": "0.13 eV, or 29% of the shifts' mean size"}, "clean_face's_top_atoms'_binding_energies_in_r²SCAN_eV": ["Mo bonded to 10 Mo, 0.0 Å deep: 227.71", "Mo bonded to 14 Mo, 2.1 Å deep: 228.03"], "structure": {"about": "In Å, with z along the outward normal. The atoms with lines are numbered, and the rest of the species and the slab's nearest atoms follow.", "cell_ang": [[10.891, 0.0, 0.0], [-3.63, 10.268, 0.0], [0.0, 0.0, 23.0]], "atoms": ["Ru1 0.00 0.00 0.00", "C2 -4.46 -0.52 -0.33", "C3 -3.14 -1.08 0.08", "C4 1.98 -0.98 0.40", "C5 1.04 -1.66 1.26", "C6 1.28 0.54 1.98", "C7 0.04 -3.62 2.52", "C8 0.76 -3.13 1.28", "Mo9 -4.27 1.33 -2.05", "Mo10 -3.33 -1.27 -2.13", "Mo11 -1.50 1.32 -2.11", "Mo12 -2.47 3.84 -2.13", "C 0.60 -0.69 2.20", "C 2.13 0.38 0.88", "H 2.80 -1.54 -0.12", "H 0.16 -3.40 0.39", "H 1.71 -3.66 1.16", "H -0.93 -3.12 2.65", "H 0.63 -3.43 3.42", "H -0.15 -4.69 2.45", "H -0.12 -0.87 2.98", "H 1.14 1.46 2.53", "H 2.83 1.11 0.50", "C -3.20 -2.40 0.84", "C -2.12 -0.17 0.70", "C -1.87 1.24 0.53", "C -1.53 2.03 1.79", "C -2.67 2.11 -0.41", "H -5.33 -1.14 0.00", "H -4.68 0.50 0.03", "H -4.01 -3.04 0.48", "H -3.37 -2.22 1.92", "H -2.27 -2.96 0.74", "H -1.93 -0.49 1.72", "H -1.09 1.41 2.57", "H -2.46 2.47 2.18", "H -0.85 2.86 1.56", "H -3.77 2.05 -0.14", "H -2.47 3.18 -0.12", "Mo 2.06 -1.23 -2.04", "Mo -6.08 -1.21 -2.13", "Mo -0.70 -1.29 -2.04", "Mo -3.40 6.42 -2.15", "Mo -2.46 0.03 -4.27", "Mo -3.38 2.59 -4.28", "Mo -0.64 2.59 -4.27", "Mo 1.15 1.38 -2.06", "Mo -1.56 5.18 -4.28", "Mo -4.30 -2.55 -4.31", "Mo -2.47 -3.85 -2.16", "Mo -5.24 3.90 -2.14", "Mo 0.28 3.89 -2.16", "Mo -5.20 0.02 -4.29", "Mo -7.03 1.38 -2.17", "Mo -5.20 -3.82 -2.19", "Mo -0.68 6.46 -2.17", "Mo 0.27 0.02 -4.25", "Mo -1.58 -2.55 -4.31", "Mo -4.27 5.16 -4.27", "Mo -6.09 2.59 -4.27"]}, "run_times": ["the ground state of a slab in VASP, in PBEsol and then RPBE and then r²SCAN (99 atoms): 2,313 s on 16 vCPUs (AMD EPYC).", "a core hole of a slab in VASP, in PBEsol and then RPBE and then r²SCAN, 12 runs (99 atoms): 2,260 to 5,084 s each on 16 vCPUs (AMD EPYC, Intel Xeon)."]}